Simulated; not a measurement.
{"material": "amorphous Hf₆₈Zr₁₇Al₁₀Si₅ oxynitride with 50% N", "nominal_atomic_percent": {"Al": 3.91, "Hf": 26.56, "N": 30.47, "O": 30.47, "Si": 1.95, "Zr": 6.64}, "how_its_cells_were_made": "The learned potential PET-MAD-S 1.6 cooled 6 melts of about 103 atoms (starting temperature 4200 to 4500 K) at 92 to 99 K/ps, with its pressure corrected to DFT's, to 45% of their starting temperature, and then to 300 K in a few ps. VASP, in r²SCAN+rVV10 without spin, then relaxed each glass's atoms and volume at 0 K. Springs kept the hot anions from pairing. So fast a quench leaves more disorder than a real glass has, and the composition may really crystallise or unmix.", "cell": "Number 3 of 6. One cell's values scatter about the glass's.", "atoms_in_the_cell": {"Al": 4, "Hf": 26, "N": 30, "O": 31, "Si": 2, "Zr": 7}, "structure": {"method": "A learned potential's quench, last relaxed in r²SCAN+rVV10 by our DFT code.", "cubic_cell_side_angstrom": 10.901, "positions_angstrom": {"Al": [[9.27, 7.84, 7.08], [3.69, 5.29, 10.01], [3.99, 2.56, 4.29], [6.13, 4.91, 0.38]], "Hf": [[1.25, 6.93, 8.44], [8.85, 3.79, 5.17], [1.62, 8.72, 3.16], [6.63, 5.76, 7.84], [7.25, 2.29, 7.67], [9.62, 2.07, 10.55], [1.78, 9.6, 6.8], [9.17, 9.47, 9.79], [10.86, 7.5, 0.82], [4.25, 10.74, 1.19], [0.82, 3.69, 3.09], [4.03, 10.18, 4.69], [1.59, 0.75, 2.51], [1.39, 10.09, 10.33], [6.68, 7.08, 4.64], [3.62, 5.34, 2.91], [6.9, 0.41, 4.44], [7.26, 8.88, 1.49], [9.47, 1.11, 2.94], [1.79, 2.76, 0.18], [6.62, 2.86, 2.34], [6.81, 0.88, 10.79], [9.27, 8.95, 3.85], [10.54, 3.76, 7.98], [3.72, 7.03, 6.24], [8.92, 5.81, 9.99]], "N": [[7.44, 4.62, 1.58], [8.46, 6.64, 8.2], [7.77, 7.58, 2.95], [1.63, 8.82, 1.02], [7.84, 2.3, 3.85], [2.64, 8.53, 5.12], [4.55, 5.77, 0.69], [2.42, 0.86, 0.57], [1.97, 5.13, 4.09], [9.3, 2.46, 6.93], [8.89, 7.89, 0.33], [0.2, 10.41, 3.29], [8.2, 10.31, 2.57], [2.22, 2.16, 3.87], [8.16, 1.25, 9.27], [8.63, 9.46, 7.85], [5.95, 9.43, 4.82], [8.38, 8.08, 5.51], [5.8, 0.94, 1.78], [0.22, 8.48, 9.61], [7.03, 0.63, 6.52], [3.17, 10.31, 2.89], [3.27, 3.48, 9.74], [4.83, 0.85, 9.91], [10.14, 4.83, 3.8], [2.19, 5.71, 6.86], [10.77, 7.55, 3.1], [0.29, 0.01, 6.64], [5.83, 7.27, 6.69], [0.09, 2.17, 1.62]], "O": [[4.98, 1.13, 4.5], [5.31, 2.88, 8.22], [5.0, 9.87, 7.9], [3.69, 9.45, 10.31], [7.22, 9.87, 10.56], [7.28, 4.18, 6.77], [2.42, 6.54, 10.12], [6.87, 5.56, 9.86], [10.53, 2.33, 4.42], [2.21, 4.15, 1.58], [4.68, 6.35, 4.4], [2.8, 0.27, 5.96], [5.81, 3.11, 10.84], [4.81, 3.59, 3.07], [9.03, 3.79, 9.55], [2.82, 8.13, 7.79], [0.18, 7.77, 6.76], [4.03, 3.47, 5.77], [2.49, 10.7, 8.58], [8.99, 10.86, 4.84], [10.42, 0.07, 10.46], [5.2, 8.83, 1.38], [10.25, 5.61, 0.86], [4.49, 5.52, 8.39], [10.25, 4.93, 6.35], [10.86, 5.52, 9.04], [2.96, 7.21, 2.48], [7.63, 5.32, 4.41], [8.27, 1.84, 1.15], [1.43, 2.97, 7.17], [0.45, 2.64, 9.62]], "Si": [[4.07, 10.46, 9.04], [4.71, 2.57, 9.7]], "Zr": [[8.79, 5.79, 2.56], [6.66, 9.28, 6.86], [3.25, 3.99, 7.4], [3.59, 7.69, 0.67], [1.14, 1.61, 5.71], [0.5, 6.08, 5.06], [9.23, 0.33, 6.83]]}}, "density": {"method": "The volume that VASP's r²SCAN+rVV10 gave after the learned potential's quench.", "known_error": "It was 4% from the measured density (root mean square) in 45 oxide glasses and dense films.", "g_per_cm3": 8.15}, "thermal_conductivity": {"method": "Calculated by the harmonic theory of Allen and Feldman, in r²SCAN+rVV10 without spin, by our plane-wave PAW DFT code. That relaxed the cell's atoms again at its volume, to 0.003 eV/Å, and found its force constants by perturbation theory, at 500 eV and Γ. They were interpolated to 4×4×4 wavevectors, with the long-ranged forces of the Born charges. A mode's diffusivity sums its couplings to the others by the heat flux, and we gave that sum's delta function a Gaussian's standard deviation of 1.2 meV, which is four spacings of the lower half of the modes. The modes have Bose–Einstein statistics, and the structure is frozen at every temperature. Anharmonicity, the long free paths of sound waves, any electrons' heat and a film's interfaces are left out.", "known_error": "It usually reads low, and it failed its check on films. For about 55 bulk oxide glasses at room temperature, it gave a median 0.8 of the measured value, and 0.65 to 1.1 for eight in ten. About a quarter of those were measured as diffusivities, which we multiplied by our own heat capacities. For 19 oxide and nitride films the median was 0.8 too, but that range was 0.5 to 1.6, and it predicted the changes between one laboratory's films no better than assuming none. In–Zn and In–Ga–Zn oxides read 0.45 to 0.75, and no oxide of Hf or Zr could be checked. Other temperatures are nearly unchecked, and the cold values can be much lower still, as Si₃N₄'s was at 100 K.", "at_300_k_w_per_m_k": 0.791, "along_x_y_and_z_at_300_k_w_per_m_k": [0.833, 0.801, 0.739], "by_temperature_w_per_m_k": {"100 K": 0.385, "150 K": 0.53, "200 K": 0.644, "250 K": 0.729, "300 K": 0.791, "400 K": 0.87, "500 K": 0.915, "600 K": 0.943}}, "dielectric_response": {"method": "Perturbation theory in r²SCAN+rVV10 by our DFT code, on a shifted 2×2×2 mesh, with the ions' part from the harmonic modes at Γ. One soft mode can dominate that part in a cell.", "known_error": "These weren't themselves checked against measurements. In 356 oxide cells both constants were a median 2% above those of a method in VASP, whose static constant erred by about 25% against measured oxides. That one was 1.6 to 1.8 times too high for five of nine films with much La or Zr, and only 0.4 to 0.6 of the four highest measured constants, those of Nb₂O₅, SrTa₂O₆, LaLuO₃ and a bismuth borate.", "electronic_dielectric_constant": 5.63, "static_dielectric_constant": 23.0, "mean_born_charges_e": {"Al": 3.0, "Hf": 4.78, "N": -3.23, "O": -2.6, "Si": 3.6, "Zr": 4.87}}, "run_times": ["r²SCAN+rVV10 relaxation, perturbation theory with a field and Allen–Feldman sums in our DFT code (100 atoms): 817 s on 16 vCPUs (AMD EPYC)."]}